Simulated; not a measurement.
{"material": "amorphous Ti₀.₇Si₀.₃O₁.₂₂N₀.₅₂ on 4H-SiC", "family": "amorphous insulators on GaN and silicon carbide", "design": {"channel": "4H-SiC", "host": "Ti", "guest": "Si", "share": 0.3, "nitrogen": 0.3}, "what": "one cell of amorphous Ti₀.₇Si₀.₃O₁.₂₂N₀.₅₂", "formula": "Ti28N20O50Si12", "method": "Quenched from the melt with the learned potential PET-MAD, which also gave the vibrations, and relaxed with its cell in r²SCAN (our DFT code). The gap with vibrations is from one snapshot, so its difference from the gap at rest is noisy. A gap is at Γ. It passes over one filled level for every 20 anions, and up to as many empty ones that are spread over fewer than ten atoms. The number of empty levels that are passed over is 2 in r²SCAN, 2 in HSE06, and in dielectric-dependent PBE0 2 at rest and 4 in the snapshot. So those four gaps may not all end on the same level. With 2 empty levels passed over in each, and the same filled ones, the gaps would be 2.77, 3.81, 4.23 and 4.13 eV. Our DFT code is version 0.2.0, and VASP is version 6.6.1, in our patched build r10. PET-MAD gives forces in two ways, as the gradient of its energy and by a quicker direct prediction, which needn't agree with it. This cell was quenched with the gradient, and the glasses in the method's own check against measurements with the direct forces. The optical permittivity is from r²SCAN in VASP.", "check_against_measurements": {"summary": "Barriers for holes were compared with 18 photoemission values from three groups, mostly of simple oxides on GaN. A change of insulator within one group's values was 0.63 eV off, against 1.03 eV for predicting no change, but among the metal oxides alone it was hardly better than predicting no change. Barriers for electrons failed the same check (1.6 eV off, no better than no change), and oxynitrides, the interface's own dipole and the other properties are unchecked.", "properties": {"barrier for holes": {"bar": "missed, with an error in a change of 0.63 eV, where 0.5 was allowed and predicting no change gives 1.03", "least_change_taken_as_resolved": "0.65 eV"}}, "failed": {"barrier for electrons": "an error in a change of 1.63 eV, against a bar of 0.50 and 1.60 for predicting no change"}}, "known_limit": "Against 12 measured cases on GaN and SiC, ten of this method's conduction edges were within about 0.8 eV, as often high as low. MgO's was about 3 eV too low, and that of an oxide of Al and Ti 1.5 eV too high. So a change in the barrier for electrons between insulators was no better than predicting none.", "caveats": ["By our own rule, a cell is partly crystallised if its cations' strongest Bragg peak is over half a perfect crystal's. Glassy ones have 0.15 to 0.4 of it, and some lie between.", "The hybrid's gaps of these glasses can miss those of real films by about 2 eV either way. Silica's is 9.9 eV against a measured 8.9 (Afanas'ev and Stesmans, 2000), and MgO's barriers on GaN are 2.3 eV for holes and 0.1 for electrons, against a measured 1.2 and 2.8 (Supardan and colleagues, 2019)."], "quench_ps": 13.8, "partly_crystallised": false, "density_g_cm3": 3.2, "optical_permittivity_zz": 4.729, "gap_ev": {"r2scan": 2.772, "hse06": 3.806, "dielectric_dependent_pbe0": 4.232, "dielectric_dependent_pbe0_with_vibrations": 4.293}, "cations": {"Si": {"anions_around": 4.0, "median_bond_angstrom": 1.66}, "Ti": {"anions_around": 5.071, "median_bond_angstrom": 1.954}}, "largest_force_left_ev_angstrom": 0.044, "structure_from_learned_potential": {"lattice_angstrom": [[11.323, 0.0, 0.0], [0.0, 11.323, 0.0], [0.0, 0.0, 11.323]], "sites_fractional": [["Ti", 0.5717, 0.2484, 0.0953], ["O", 0.1186, 0.563, 0.5462], ["O", 0.8656, 0.9273, 0.5162], ["Ti", 0.9881, 0.9241, 0.1401], ["Si", 0.7629, 0.3247, 0.9175], ["Ti", 0.0502, 0.9294, 0.8604], ["O", 0.8128, 0.5816, 0.1038], ["Ti", 0.1174, 0.1813, 0.42], ["Ti", 0.3074, 0.4243, 0.2567], ["O", 0.8495, 0.0328, 0.1808], ["Si", 0.5827, 0.7106, 0.9681], ["O", 0.498, 0.5916, 0.9563], ["O", 0.3065, 0.5346, 0.1342], ["Si", 0.1558, 0.1073, 0.0231], ["Ti", 0.2546, 0.9363, 0.2419], ["Si", 0.1046, 0.9276, 0.5819], ["O", 0.9283, 0.6292, 0.7758], ["O", 0.3811, 0.8612, 0.1358], ["Ti", 0.2838, 0.7311, 0.8168], ["O", 0.2175, 0.8795, 0.839], ["O", 0.3545, 0.2697, 0.2923], ["O", 0.3362, 0.7073, 0.5266], ["N", 0.4807, 0.7248, 0.3634], ["Ti", 0.0809, 0.467, 0.4069], ["O", 0.3996, 0.6352, 0.732], ["O", 0.6927, 0.2565, 0.2053], ["Si", 0.2394, 0.5366, 0.0087], ["N", 0.0136, 0.8776, 0.6978], ["O", 0.5085, 0.2513, 0.9248], ["N", 0.2745, 0.2179, 0.7469], ["O", 0.3254, 0.4157, 0.624], ["O", 0.0644, 0.0551, 0.5217], ["N", 0.0972, 0.8029, 0.5], ["O", 0.6283, 0.7239, 0.1076], ["Ti", 0.4729, 0.422, 0.9606], ["Ti", 0.374, 0.1387, 0.3723], ["O", 0.2345, 0.9698, 0.6302], ["O", 0.4663, 0.8768, 0.6597], ["N", 0.0911, 0.4976, 0.0092], ["O", 0.7949, 0.1874, 0.9594], ["Ti", 0.7696, 0.4276, 0.1613], ["O", 0.653, 0.5911, 0.6511], ["O", 0.9066, 0.3317, 0.1614], ["N", 0.3091, 0.5177, 0.3903], ["Ti", 0.5467, 0.5764, 0.7717], ["Ti", 0.997, 0.5029, 0.8639], ["O", 0.269, 0.0337, 0.0765], ["O", 0.2422, 0.7388, 0.314], ["Ti", 0.4948, 0.84, 0.2505], ["N", 0.0136, 0.6338, 0.3423], ["Si", 0.7622, 0.696, 0.169], ["N", 0.7573, 0.1059, 0.3858], ["O", 0.7659, 0.7, 0.3095], ["Si", 0.349, 0.2734, 0.6281], ["N", 0.1724, 0.6564, 0.7277], ["O", 0.88, 0.4071, 0.9106], ["Ti", 0.037, 0.6922, 0.6246], ["N", 0.9691, 0.1866, 0.3593], ["O", 0.1261, 0.3243, 0.4833], ["N", 0.666, 0.3819, 0.0182], ["O", 0.0485, 0.0715, 0.1081], ["N", 0.1387, 0.3963, 0.2518], ["N", 0.307, 0.4294, 0.9203], ["Ti", 0.264, 0.046, 0.7732], ["N", 0.3868, 0.9383, 0.3553], ["N", 0.0867, 0.8752, 0.2579], ["O", 0.5106, 0.0852, 0.0794], ["O", 0.1599, 0.2535, 0.0253], ["O", 0.4619, 0.3594, 0.1204], ["Ti", 0.5765, 0.2225, 0.7791], ["Ti", 0.7752, 0.6791, 0.7057], ["Ti", 0.4274, 0.9765, 0.0072], ["Ti", 0.2019, 0.3154, 0.8588], ["N", 0.7215, 0.8357, 0.7146], ["O", 0.2179, 0.0829, 0.313], ["Si", 0.0993, 0.7564, 0.3552], ["Ti", 0.8373, 0.1812, 0.2628], ["O", 0.8279, 0.825, 0.1337], ["Si", 0.7621, 0.0592, 0.9013], ["O", 0.7124, 0.9763, 0.0089], ["Si", 0.3448, 0.6608, 0.3865], ["O", 0.532, 0.1283, 0.3671], ["O", 0.2569, 0.6698, 0.9595], ["O", 0.0304, 0.8553, 0.0013], ["Si", 0.6326, 0.0264, 0.3718], ["Ti", 0.2741, 0.5703, 0.6122], ["O", 0.4032, 0.0333, 0.8548], ["Ti", 0.8876, 0.0839, 0.4886], ["O", 0.4887, 0.2394, 0.6458], ["N", 0.517, 0.838, 0.9223], ["O", 0.8458, 0.1071, 0.6398], ["O", 0.7507, 0.4775, 0.3039], ["O", 0.5239, 0.4265, 0.7965], ["O", 0.3127, 0.1902, 0.5137], ["O", 0.7135, 0.3059, 0.7841], ["Ti", 0.4554, 0.8495, 0.4954], ["O", 0.5944, 0.9307, 0.4742], ["O", 0.0861, 0.3981, 0.7824], ["O", 0.8822, 0.9945, 0.8524], ["Ti", 0.061, 0.3671, 0.1171], ["Ti", 0.8467, 0.9462, 0.6766], ["Si", 0.7411, 0.9454, 0.144], ["N", 0.6489, 0.0644, 0.8005], ["N", 0.6346, 0.9404, 0.2445], ["O", 0.929, 0.4476, 0.4369], ["Ti", 0.5742, 0.9102, 0.7744], ["O", 0.6755, 0.6603, 0.8649], ["N", 0.1295, 0.0795, 0.8772], ["O", 0.8723, 0.6638, 0.5609], ["Ti", 0.8618, 0.5944, 0.3991]]}, "structure_after_r2scan": {"lattice_angstrom": [[11.392, 0.143, 0.119], [0.143, 11.055, -0.338], [0.119, -0.338, 11.374]], "sites_fractional": [["Ti", 0.5706, 0.2565, 0.0987], ["O", 0.1255, 0.5613, 0.5349], ["O", 0.8648, 0.9212, 0.5162], ["Ti", 0.9897, 0.9243, 0.1361], ["Si", 0.7583, 0.327, 0.9221], ["Ti", 0.0509, 0.9353, 0.8588], ["O", 0.8186, 0.5765, 0.108], ["Ti", 0.1151, 0.1751, 0.4255], ["Ti", 0.3116, 0.4229, 0.246], ["O", 0.8495, 0.0391, 0.1813], ["Si", 0.5846, 0.7075, 0.9698], ["O", 0.4924, 0.595, 0.9555], ["O", 0.2932, 0.5434, 0.136], ["Si", 0.1584, 0.1079, 0.0285], ["Ti", 0.2574, 0.9265, 0.2396], ["Si", 0.1093, 0.9293, 0.5828], ["O", 0.9303, 0.623, 0.7785], ["O", 0.3901, 0.8565, 0.1329], ["Ti", 0.2824, 0.7241, 0.8154], ["O", 0.219, 0.8792, 0.8335], ["O", 0.344, 0.2616, 0.2775], ["O", 0.3389, 0.7143, 0.5231], ["N", 0.4859, 0.7289, 0.3599], ["Ti", 0.0743, 0.4642, 0.3996], ["O", 0.4035, 0.6323, 0.7248], ["O", 0.6883, 0.2613, 0.2075], ["Si", 0.2291, 0.5403, 0.0113], ["N", 0.0178, 0.8815, 0.6962], ["O", 0.5095, 0.2511, 0.9274], ["N", 0.2774, 0.2146, 0.746], ["O", 0.33, 0.4114, 0.6194], ["O", 0.0622, 0.0577, 0.5307], ["N", 0.0979, 0.8025, 0.4954], ["O", 0.6312, 0.7245, 0.1088], ["Ti", 0.4628, 0.4223, 0.9609], ["Ti", 0.3725, 0.1384, 0.3644], ["O", 0.2403, 0.9675, 0.6258], ["O", 0.474, 0.8766, 0.6581], ["N", 0.0829, 0.5008, 0.0133], ["O", 0.7862, 0.1895, 0.9659], ["Ti", 0.764, 0.4273, 0.1685], ["O", 0.6582, 0.5759, 0.6532], ["O", 0.9048, 0.3321, 0.1726], ["N", 0.3236, 0.5164, 0.3854], ["Ti", 0.5471, 0.5683, 0.7693], ["Ti", 0.9905, 0.5, 0.8714], ["O", 0.2682, 0.0279, 0.077], ["O", 0.2474, 0.7415, 0.3133], ["Ti", 0.5021, 0.8416, 0.2466], ["N", 0.0126, 0.6333, 0.3399], ["Si", 0.7656, 0.6994, 0.1699], ["N", 0.7546, 0.1159, 0.3966], ["O", 0.7699, 0.714, 0.3102], ["Si", 0.3525, 0.2663, 0.6281], ["N", 0.1764, 0.6582, 0.7158], ["O", 0.879, 0.4012, 0.9195], ["Ti", 0.0415, 0.6914, 0.6169], ["N", 0.9675, 0.1774, 0.3652], ["O", 0.1224, 0.3267, 0.4796], ["N", 0.6606, 0.3897, 0.0254], ["O", 0.0477, 0.0744, 0.1084], ["N", 0.1397, 0.3994, 0.2475], ["N", 0.3014, 0.4252, 0.923], ["Ti", 0.2707, 0.041, 0.774], ["N", 0.3898, 0.9438, 0.3498], ["N", 0.0877, 0.8692, 0.2493], ["O", 0.5086, 0.0914, 0.083], ["O", 0.1633, 0.2569, 0.0344], ["O", 0.4545, 0.3723, 0.1248], ["Ti", 0.5771, 0.2222, 0.7784], ["Ti", 0.7791, 0.6668, 0.7101], ["Ti", 0.4288, 0.9773, 0.0085], ["Ti", 0.1942, 0.3067, 0.8627], ["N", 0.7273, 0.8289, 0.7193], ["O", 0.2125, 0.0769, 0.3127], ["Si", 0.1002, 0.7562, 0.349], ["Ti", 0.8362, 0.1891, 0.2762], ["O", 0.8308, 0.825, 0.1292], ["Si", 0.7598, 0.0572, 0.9051], ["O", 0.7144, 0.9743, 0.0096], ["Si", 0.3519, 0.6639, 0.3826], ["O", 0.5294, 0.1423, 0.3701], ["O", 0.2428, 0.6708, 0.9564], ["O", 0.0302, 0.8548, 0.9918], ["Si", 0.6309, 0.0379, 0.3751], ["Ti", 0.2825, 0.5681, 0.5966], ["O", 0.4055, 0.0295, 0.8582], ["Ti", 0.8844, 0.0792, 0.4936], ["O", 0.4898, 0.224, 0.6452], ["N", 0.5233, 0.8371, 0.9223], ["O", 0.8453, 0.1067, 0.6466], ["O", 0.739, 0.4909, 0.3085], ["O", 0.517, 0.4179, 0.7954], ["O", 0.3105, 0.187, 0.51], ["O", 0.7132, 0.3051, 0.7887], ["Ti", 0.4562, 0.8579, 0.4938], ["O", 0.5901, 0.9429, 0.4729], ["O", 0.0833, 0.3924, 0.7858], ["O", 0.884, 0.996, 0.8533], ["Ti", 0.0542, 0.3733, 0.1198], ["Ti", 0.8475, 0.9435, 0.6787], ["Si", 0.7431, 0.9505, 0.1434], ["N", 0.651, 0.0612, 0.8033], ["N", 0.6373, 0.9476, 0.2453], ["O", 0.9213, 0.4481, 0.4232], ["Ti", 0.5781, 0.9056, 0.7748], ["O", 0.6777, 0.6485, 0.8664], ["N", 0.1351, 0.0872, 0.8796], ["O", 0.8764, 0.6626, 0.5648], ["Ti", 0.8601, 0.6027, 0.3972]]}, "run_times": ["r²SCAN and HSE06 on the channel's crystal in our DFT code (8 atoms): 8 s on 16 vCPUs (Intel Xeon).", "melt and quench of the insulator on the channel with PET-MAD, 10 runs (288 atoms): 726 to 2,466 s each on 16 vCPUs (AMD EPYC, Intel Xeon).", "r²SCAN relaxation of the stack in our DFT code, 10 runs (384 atoms): 196 to 513 s each on 16 vCPUs (AMD EPYC, Intel Xeon).", "melt, quench and vibrations of the glass with PET-MAD, on its energy's gradient, 6 runs (110 atoms): 3,798 to 5,255 s each on 4 vCPUs (AMD EPYC, Intel Xeon).", "r²SCAN relaxation of the glass in our DFT code, 6 runs (110 atoms): 140 to 404 s each on 16 vCPUs (AMD EPYC, Intel Xeon).", "levels of the glass in our DFT code, once with HSE06 and twice with dielectric-dependent PBE0, 6 runs (110 atoms): 355 to 1,153 s each on 16 vCPUs (AMD EPYC, Intel Xeon)."]}